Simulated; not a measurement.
{"formula": "Mg2Mn(PO4)2", "space_group": "P2_1/c", "property": "barrier to an ion's migration", "of": {"ion": "Mg", "charge": 2, "mechanism": "vacancy", "path": "the easiest"}, "method": {"name": "HSE06 in a supercell, on paths from nudged elastic bands in the learned potential PET-OMat", "program": "The DFT code, with UPET 0.3.1 and ASE 3.30 for the paths", "known_error": "In our tests on 21 barriers of charged defects in insulators, nearly all of them vacancies, HSE06 missed the measured one by 0.16 eV on average and was too low in 17, where r²SCAN missed by 0.13 eV; none of those tests was on a magnet."}, "notes": ["The barrier is the least energy, above the lowest form of one isolated vacancy, at which the hops that were found join into an endless path. The energy to make the vacancy, its binding to other defects, and zero-point motion are left out.", "The potential's own figures come from structures that the learned potential PET-OMat relaxed and DFT didn't. The potential was trained on PBE, and has no notion of charge.", "HSE06 samples the supercell's whole zone with one special k-point.", "The search follows a limited number of forms and hops, and can miss a lower path.", "Fixed settings of the search for hops, unless a run says otherwise: BFGS relaxes the defect's forms to 0.015 eV/Å or for 150 steps, whichever comes first. Each hop is first relaxed halfway along, in up to 5 of the roomiest ways past the atoms in between. Only hops that may bear on a barrier, and a few more, get a band, by one of those ways. Another way gets one only if its middle lies below that band's top, so a lower way can be missed. A band starts with 5 to 9 images between its ends, and has springs of 1 eV/Å² and the improved tangent. FIRE moves it to 0.3 eV/Å or for 25 steps, and then, with its top image climbing and looser limits for the others, to 0.04 eV/Å or for 80 steps. A band that passes a resting place is split there. A top image that hasn't settled is then moved on its own, by BFGS. A hop is given up if its ends relax to other places, if over 0.12 eV/Å is left on its top image, or if an atom jumps over 2.2 Å between images. In a larger cell BFGS relaxes each form and saddle to 0.01 eV/Å or for 110 steps, with a saddle kept from moving along its unstable mode, or along its band if none is found. It counts as lost there if its fastest atom's distance to one of its 4 nearest neighbours changes by over 0.3 Å. Any band still running 120 minutes into the search is stopped, and so is any relaxation at 180 minutes.", "Fixed settings of the denser bands in PET-OMat: up to 12 hops that still have no saddle, and may decide the easiest path or the barrier that was asked for, get such bands from two starts, and keep the lower. Those have 7 to 35 images between their ends, whatever number the run has set, and springs of 5 eV/Å². FIRE moves them whole for up to 250 steps, and only then do their top images climb, by BFGS. They are given up 220 minutes into the search, and in this potential the search's other two limits on time are 180 minutes longer than usual.", "Fixed settings of DFT's correction of a hop: it takes up to 10 quasi-Newton steps, which start from the potential's force constants and move no atom over 0.2 Å. They end once the next is predicted to change the energy by under 0.02 eV, or 0.06 after the last that is allowed, and that change is added. A saddle whose first forces reach 0.15 eV/Å (rms) is also tested by a step off it, if any step is left. HSE06 takes its own such steps after the semilocal functional's, from that one's geometry and force constants wherever it has settled the cell.", "The remaining notes are on the crystal's structure and ground state.", "In our tests on oxides of divalent Mn or Ni, the gap in r²SCAN with a U was mostly too narrow, by up to 1.8 eV.", "r²SCAN+U can choose the wrong magnetic order, or give one to a crystal that really has none."], "caution": "Some of these results are doubtful; see the notes after them.", "structure": {"cell": {"a": 5.095, "b": 8.413, "c": 8.977, "beta": 121.08}, "sites": [["Mg", "4e", 0.0126, 0.1406, 0.6071], ["Mn", "2a", 0, 0, 0], ["P", "4e", 0.3298, 0.6986, 0.2973], ["O", "4e", 0.1704, 0.6372, 0.7379], ["O", "4e", 0.1783, 0.5791, 0.1449], ["O", "4e", 0.2714, 0.6524, 0.4435], ["O", "4e", 0.3277, 0.2067, 0.1371]], "relaxed_in": "r²SCAN+U (U = 1.7 eV on Mn)", "starting_structure": "a calculated one from the Materials Project"}, "values": {"barrier_eV": 2.13, "path_crosses_the_crystal": "along a", "hops_calculated_in_DFT": [{"between": "two Mg sites", "length_Å": 3.01, "saddle_above_the_lowest_form_eV": 1.14}, {"between": "two Mg sites", "length_Å": 5.12, "saddle_above_the_lowest_form_eV": 2.13}, {"between": "two Mg sites", "length_Å": 4.96, "saddle_above_the_lowest_form_eV": 2.27}, {"between": "two Mg sites", "length_Å": 5.09, "saddle_above_the_lowest_form_eV": 2.49}, {"between": "two Mg sites", "length_Å": 4.85, "direction": "along ⟨012⟩", "saddle_above_the_lowest_form_eV": 2.57}, {"between": "two Mg sites", "length_Å": 5.1, "direction": "along a", "saddle_above_the_lowest_form_eV": 2.79}], "neighbours_of_the_moving_ion": {"at_the_limiting_saddle": "2 O at 2.03 Å, 3 more O at 2.40 to 2.90 Å and 2 P at 2.95 Å", "nearest_other_atom_there": "O at 2.96 Å", "nearest_O_there_had_they_not_moved": "2.37 Å", "nearest_O_when_it_is_on_its_lattice_site": "5 at 1.96 to 2.16 Å"}, "by_the_learned_potential_alone": {"barrier_without_size_correction_eV": 1.18, "energies_along_the_limiting_hop_without_size_correction_eV": [0.03, 0.06, 0.62, 1.06, 0.86, 1.0, 1.18, 0.98, 0.85, 1.06, 0.51, 0.04, 0.03], "limiting_hop_bows_by_Å": 0.3}}, "ground_state": {"method": "r²SCAN+U", "program": "dft", "energy_above_hull_meV_per_atom": 4, "magnetic_order": "antiferromagnetic"}, "notes_on_the_results": {"notes": ["The supercell has 52 atoms and repeats every 9.0 Å, with the crystal's lattice held. The vacancy is made by removing Mg²⁺, against a uniform background charge, so no polaron goes with it. The lattice is r²SCAN+U's, and HSE06's own could give another barrier. The potential has no notion of charge, so its own energies may be those of another charge.", "The barrier isn't corrected for the strain between the defect and its periodic copies, which is often worth 0.1 eV. The potential's correction, from a cell of 312 atoms (16.8 Å), wasn't applied, since the potential misses HSE06's energy for a form or saddle here by over 0.2 eV. The potential's own barrier is about the same in both cells, at 1.18 and 1.18 eV. By a sum over point charges, the charge's interaction with its copies makes the barrier too high by about 2.0 eV divided by the static permittivity, which wasn't calculated.", "In the potential, and before any correction for the cell's size, the limiting hop has a resting place on the way, 0.32 eV below the saddle.", "For comparison, r²SCAN+U by the DFT code puts the limiting saddle 2.03 eV above the same form of the vacancy, in the same supercell, where HSE06 has 2.13.", "The supercell's net moment is 0.0 μB with the vacancy at rest, and 0.0 at the saddle. Each was started from one pattern of spins, and other states of the spins or orbitals, which weren't searched, could shift the barrier.", "On the vacancy as r²SCAN+U had relaxed it, HSE06 found forces of 0.19 eV/Å (rms), and took 1 step, which moved atoms by up to 0.06 Å. On the saddle as r²SCAN+U had relaxed it, HSE06 found forces of 0.19 eV/Å (rms), and took 1 step, which moved atoms by up to 0.04 Å.", "Of 8 candidate hops, the potential has a finished band for 7. With no correction for the cell's size, it has the limiting hop's top at 1.18 eV. The lowest hop that this calculation left to the potential is one of 5.98 Å, with its top at 2.85 eV. Those with no finished band include one of 6.33 Å, whose roughly relaxed middle lies at 3.46 eV.", "HSE06's barrier was sought only for the easiest path. In the semilocal functional, the easiest path takes 2.03 eV, and joining hops into one network in all three directions takes 2.23 eV, by a calculation that rests partly on structures which only the potential relaxed.", "To the potential this lattice is squeezed, with a mean pressure of 2.9 GPa, which can shift its own values. PET-OMat learned the oxides and fluorides of Mn with a Hubbard U. PET-OMat takes no spins as input, and learned mostly from parallel ones.", "In the supercell the potential has 1.18 eV for the saddle that limits its own easiest path, and on the same structures, with no atom moved, a second potential, MACE-MPA-0, has 1.23 eV.", "The remaining notes are on the crystal's structure and ground state.", "In rougher runs, whose k-points may differ, another magnetic order lies only 1.5 meV per Mn above the one that is given, and has a gap in r²SCAN+U that is about 0.3 eV narrower."]}, "run_times": {"this_property": ["PBEsol+U single point (26 atoms, 12 k-points, spin-polarised): 12 s on 4 vCPUs (AMD EPYC).", "HSE06 single point, 22 runs (spin-polarised): from 23 s (26 atoms, 12 k-points) to 54 s (51 atoms, 1 k-point, charged cell) on 16 vCPUs (AMD EPYC), summing to 15 min.", "r²SCAN+U single point, 43 runs (spin-polarised): from 16 s (26 atoms, 12 k-points) to 27 s (51 atoms, 1 k-point, charged cell) on 4 vCPUs (AMD EPYC), summing to 16 min.", "The learned potential PET-OMat, relaxations and nudged elastic bands for a vacancy's hops, then single points of the smaller cell in MACE-MPA-0 (51 atoms, at least 7 paths, minima and saddles relaxed again with 311 atoms): 6.9 min on 16 vCPUs (Intel Xeon).", "The learned potential PET-OMat, finite-difference Hessian to precondition DFT's steps, 7 runs (51 atoms): 34 to 48 s each on 4 vCPUs (AMD EPYC), summing to 4.8 min.", "Together these used 7.3 vCPU-hours."]}}